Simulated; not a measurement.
{"formula": "CuO", "space_group": "P4_2/mmc", "property": "the optical frequencies, with the atoms that move in each", "method": {"name": "lattice dynamics at Γ, starting from the crystal as relaxed in RPBE", "program": "our DFT code", "run_in": "RPBE", "as_run": ["Our DFT code calculated the vibrations at Γ by perturbation theory in RPBE, for the relaxed crystal, in its magnetic order and averaged over that order's domains."], "in_general": "The harmonic frequencies at the zone centre of the primitive cell are calculated in the ground state's own method and magnetic order, for a metal or an insulator. They leave out the longitudinal shift, anharmonicity and the rest of the zone, so they can't show that a crystal is stable. Against 15 or more crystals' measurements, r²SCAN's and HSE06's highest frequency was typically 2 or 3% off, more if soft. Our DFT code gives the force constants, or VASP the forces on displaced atoms, from which our own scripts take them. The scripts impose the crystal's symmetry and the acoustic sum rule, and find the modes.", "caveats": ["The ground state's runs didn't search the filling of the open d or f shell, so a state of lower energy, perhaps with a gap, may have been missed."]}, "notes": ["Our DFT code calculated the vibrations at Γ by perturbation theory in RPBE, for the relaxed crystal, in its magnetic order and averaged over that order's domains."], "structure": {"cell": {"a": 2.99, "c": 5.196}, "sites": [["Cu", "2c", 0, 0.5, 0], ["O", "2e", 0, 0, 0.25]], "relaxed_in": "RPBE", "starting_structure": "a measured one from the Crystallography Open Database"}, "values": {"lowest_optical_vibration_at_Γ_in_cm⁻¹": 169, "highest_vibration_at_Γ_without_the_longitudinal_shift_in_cm⁻¹": 499}, "notes_on_the_results": {"notes": ["Optical vibrations at Γ in cm⁻¹, each with the element that has the largest share of its kinetic energy: 169 (×2, 95% Cu), 269 (100% Cu), 272 (×2, 100% O), 430 (×2, 75% O), 457 (80% O), 499 (100% O).", "Each element's frequency in cm⁻¹, if one of its atoms moved in every primitive cell, all in step, with the other atoms held, as a root mean square over sites and directions: Cu 208 and O 375. That leaves out the forces between an atom and its own copies, the nearest 3.0 Å away, so an atom that moved alone could be far faster. The root mean square of all the frequencies at Γ, with the three acoustic ones as zero, is 304 cm⁻¹."]}, "run_times": {"this_calculation": ["Our DFT code, RPBE DFPT Γ-point phonons with their ground state (8 atoms, 972 k-points, spin-polarised): 2.9 min on 16 vCPUs (AMD EPYC)."]}}